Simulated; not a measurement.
{"formula": "HgCdS2", "space_group": "I-42d", "property": "band gap under pressure", "method": {"name": "r²SCAN+rVV10, from cells of slightly less and more volume with the shape and atoms relaxed, at 0 K", "program": "dft", "known_error": "In our tests of r²SCAN on nine mostly stiff crystals without moments, the gap's dE/d ln V was on average 1.0 eV from the measured one and its dE/dP 7 meV per GPa, though a soft crystal's error per GPa can be many times that."}, "notes": ["The slopes leave out spin–orbit coupling, which can change them.", "The remaining notes are on the crystal's structure and ground state.", "Without spin–orbit coupling, a narrow gap in r²SCAN+rVV10 of a compound of Sb, Te, Hg or Tl can be too wide as well as too narrow."], "values": {"gap_slope_with_pressure_meV_per_GPa": 28.5, "gap_slope_with_log_volume_eV": -1.78, "least_direct_gap_slope_with_log_volume_eV": -1.78, "hydrostatic_bulk_modulus_GPa": 62.6}, "structure": {"cell": {"a": 5.866, "c": 11.767}, "sites": [["Hg", "4a", 0, 0, 0], ["Cd", "4b", 0, 0, 0.5], ["S", "8d", 0.2535, 0.25, 0.125]], "relaxed_in": "r²SCAN+rVV10", "starting_structure": "a calculated one from the Alexandria database"}, "ground_state": {"method": "r²SCAN+rVV10", "program": "dft", "energy_above_hull_meV_per_atom": 26, "band_gap_eV": 0.62, "band_gap_with_spin_orbit_eV": 0.59, "magnetic_order": "none"}, "notes_on_the_results": {"notes": ["With 2% less and more volume (steps of 0.02 in ln V), and the shape and atoms relaxed, the pressure changes by +1.31 and −1.19 GPa, which is a bulk modulus of 62.6 GPa. Each 1% of volume changes a by 0.34% and c by 0.31%.", "The r²SCAN+rVV10 gap changes by +35 meV when squeezed and by −36 meV when stretched, so dE/d ln V is −1.78 eV and dE/dP is 28.5 meV per GPa.", "The gap stays direct, so the least direct gap has nearly the same slope."]}, "run_times": {"this_property": ["r²SCAN+rVV10 relaxation in a fixed cell, 5 runs (8 atoms, 200 k-points, 1 step): 5 to 9 s each on 16 vCPUs (AMD EPYC), summing to 36 s.", "r²SCAN+rVV10 single point with band energies, 3 runs (8 atoms, 147 k-points, bands at 37 k-points): 14 to 16 s each on 4 vCPUs (AMD EPYC), summing to 45 s.", "Together these used 13 vCPU-minutes."]}}